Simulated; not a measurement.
{"title": "Diffusion of Ni through hexagonal MoC, by Mo vacancies", "series": ["Guests in hexagonal MoC, on the Mo site", "Ni in conducting carbides, on a metal's site"], "method": "Plane-wave PAW DFT in our DFT code, in a neutral periodic cell of the ideal crystal, of fixed size, at 0 K, with no zero-point energy or spin–orbit coupling. The learned potential PET-OMat-S 1.0 proposed starting structures, and gives none of the values. r²SCAN relaxed them with quicker settings: a 2×2×2 k-mesh, a smearing of 0.2 eV, coarser grids, larger cores for a host's late metals, and plane waves that fade out around 390 eV. r²SCAN's energies are single points at those structures, on a 6×6×6 mesh (interpolated from a coarser one) with that cutoff at 510 eV and a search for lower electronic and magnetic states, and are extrapolated from a smearing of 0.1 eV to none. PBEsol, RPBE and optB86b-vdW gave single points on the coarse mesh, with spin only where r²SCAN has moments and with those structures stretched to each one's own lattice, and take r²SCAN's correction for the mesh. HSE06 did likewise at r²SCAN's lattice, for r²SCAN's lowest form and highest saddle alone, though a hybrid on so coarse a mesh is unreliable in a conductor.", "search": "The potential found 32 forms and tried 141 paths between them. r²SCAN then made 15 relaxations, screened the saddles that could matter by single points, and made 6 climbing-image elastic bands, from bent starts. No saddle's vibrations were calculated. The search allows one vacancy, within 5.1 Å of the guest, and at most one host atom on a wrong site, so it leaves out clusters of vacancies. This is diffusion through the perfect lattice, while in a real film grain boundaries are often much faster.", "definitions": "The migration barrier is the highest saddle of the lowest path found on which the guest can travel without end, over the defect's lowest form. The pair has to travel as a whole, so the vacancy must also get round the guest, or leave it and come back. A binding energy is positive where the two attract. The activation energies are the highest saddle over the lone guest on its site, with and without the cost of making the vacancy, and hold at low temperature while few guests are paired. But where a vacancy costs less than the binding energy, most guests on these sites are paired in equilibrium, so the one with equilibrium vacancies counts from the pair, and equals the migration barrier. Clusters aren't allowed for. A guest that prefers another sort of site has to pay that difference too. A removed host atom goes to a reservoir at either of two limits. Each is where the host meets that pure element (body-centred cubic Mo; diamond) or, if that comes first, where the other element's vacancies cost nothing. Each method has its own limits, which are named as in r²SCAN. These are outer bounds, which ignore antisites, the host's other compounds and any that the guest would form. A relaxation volume is by how much the defect would swell the crystal at a fixed shape (which the bulk modulus also assumes), and directions are on the conventional cell's three axes.", "known_errors": "Against measurements, the main method's activation energies with equilibrium vacancies, taken at a pure element's chemical potential or midway between the two and not at these records' narrower limits, were 51% off on average (2.25 eV, and at worst 101% too high, for Mo in MoSi₂) for 10 cases in TiC, ZrC, NbC, NiAl, MoSi₂, TiSi₂, CoSi₂ and TiN, and 9 were too high. That misses our mark for the values. The other functionals erred alike. The cell's size and the search's limits explain a part. The rest, which wasn't tested, is probably that real samples are off stoichiometry, and diffuse by clusters of defects or along boundaries. So diffusion in a real film may be many decades faster. The barrier wasn't checked apart from the other terms. In tests, a final mesh 1.6 times as dense moved 9 barriers by 0.01 eV on average (0.4% of their size, and 0.03 eV at most), and 21 vacancies' formation energies by 0.03 eV on average (1.4% of their size, and 0.13 eV at most). Cells of twice the size moved 14 barriers by 0.09 eV on average (3.0% of their size, and 0.39 eV at most), and 12 vacancies' formation energies by 0.07 eV on average (2.3% of their size, and 0.29 eV at most). VASP in our DFT code's place moved 7 barriers by 0.01 eV on average (0.3% of their size, and 0.02 eV at most), and 4 vacancies' formation energies by 0.01 eV on average (0.3% of their size, and 0.02 eV at most). The search can miss a lower path or form. Of 53 routes that a test searched again, twice as hard and with other potentials, 4 ended with a saddle or a resting form over 0.1 eV lower, and 2 with one that much higher, by up to 23% of the barrier. Binding energies are less sure in proportion. The denser mesh moved 7 of them by 0.03 eV on average (9% of their size, and 0.06 eV at most), and the larger cells moved 10 by 0.04 eV (10%, and 0.14 eV at most).", "host": {"name": "hexagonal MoC", "structure": "WC type", "space_group": "P-6m2 (187)", "r²SCAN lattice constants, Å": [2.912, 2.912, 2.817], "r²SCAN bulk modulus, GPa": 365, "supercell": "128 sites, at least 11.27 Å from their images", "formation energy, eV per atom": {"r²SCAN": -0.21, "PBEsol": -0.22, "RPBE": -0.18, "optB86b-vdW": -0.22}, "r²SCAN mean Bader charges, e": {"Mo": 1.34, "C": -1.34}, "r²SCAN chemical potentials, in eV from the pure elements'": {"Mo-rich": {"Mo": 0.0, "C": -0.43}, "C-rich": {"Mo": -0.43, "C": 0.0}}}, "values": {"migration barrier, eV": {"r²SCAN": 2.71, "PBEsol": 2.92, "RPBE": 2.71, "optB86b-vdW": 2.85, "HSE06": 2.72}, "vacancy's formation energy, eV": {"against pure Mo": {"r²SCAN": 5.99, "PBEsol": 6.28, "RPBE": 5.59, "optB86b-vdW": 6.09}, "Mo-rich": {"r²SCAN": 5.99, "PBEsol": 6.28, "RPBE": 5.59, "optB86b-vdW": 6.09}, "C-rich": {"r²SCAN": 5.57, "PBEsol": 5.83, "RPBE": 5.22, "optB86b-vdW": 5.64}}, "activation energy with equilibrium vacancies, eV": {"Mo-rich": {"r²SCAN": 8.23, "PBEsol": 8.84, "RPBE": 7.88, "optB86b-vdW": 8.54}, "C-rich": {"r²SCAN": 7.8, "PBEsol": 8.39, "RPBE": 7.51, "optB86b-vdW": 8.09}}, "binding energy of the lowest pair, eV": {"r²SCAN": 0.47, "PBEsol": 0.36, "RPBE": 0.42, "optB86b-vdW": 0.39}, "activation energy at a fixed concentration of vacancies, eV": {"r²SCAN": 2.23, "PBEsol": 2.56, "RPBE": 2.29, "optB86b-vdW": 2.45}, "r²SCAN binding energy of a pair 5.04 Å apart, partly with the quicker settings, eV": 0.15, "the path's highest hop that moves the guest": {"in which": "the guest moves 2.98 Å", "its top over the lowest pair, eV": {"r²SCAN": 1.88, "PBEsol": 2.06, "RPBE": 1.9, "optB86b-vdW": 1.99}}, "directions": "That barrier is for travel within the (0 0 1) plane or any equivalent. A vacancy that goes further than 5.1 Å from the guest wasn't tried, and might open more directions at that barrier.", "migration barrier in all three dimensions (an upper bound), eV": {"r²SCAN": 3.34, "PBEsol": 3.47, "RPBE": 3.24, "optB86b-vdW": 3.38}, "agreement": "r²SCAN, PBEsol, RPBE and optB86b-vdW put the migration barrier from 2.71 to 2.92 eV, a spread of 8% of r²SCAN's value."}, "rates": {"about": "Each is log₁₀ of a rate in s⁻¹, as ν exp(−E/kT) with that functional's energy. ν is 4.1 THz, the frequency in a sine-shaped well of the limiting hop's r²SCAN height, length and mass. That leaves out the entropy and the number of equivalent hops, which can add two or more decades, and an error of 0.1 eV is 0.75 decades at 400 °C.", "one pair's passages over the highest saddle": {"100 °C": {"r²SCAN": -23.9, "PBEsol": -26.8, "RPBE": -23.9, "optB86b-vdW": -25.8}, "400 °C": {"r²SCAN": -7.6, "PBEsol": -9.3, "RPBE": -7.6, "optB86b-vdW": -8.7}, "800 °C": {"r²SCAN": -0.1, "PBEsol": -1.1, "RPBE": -0.1, "optB86b-vdW": -0.8}}}, "the lowest form, in r²SCAN": {"form": "The guest is on a site of Mo, 0.4 Å from its centre. Empty site: Mo (2.4 Å from the guest).", "guest's nearest atoms' distances, Å": {"C": [2.02, 2.02, 2.03, 2.56, 2.57, 2.57]}, "guest's Bader charge, e": 0.51, "guest's Bader volume, Å³": 10.7, "guest's moment, μB": 0.0, "relaxation volume, Å³": -3.9, "atoms around the guest (x y z from it, Å)": "C -1.54 -0.89 -0.96; C 0.00 1.78 -0.96; C 1.54 -0.89 -0.96; C 0.00 1.76 1.86; C -1.53 -0.89 1.87; C 1.53 -0.89 1.87; Mo -1.44 2.50 0.40; Mo 1.44 2.50 0.40; Mo -2.89 -0.01 0.40; Mo 2.89 -0.01 0.40; Mo -1.45 -2.50 0.40; Mo 1.45 -2.50 0.40; Mo 0.00 0.00 3.15"}, "the highest saddle, in r²SCAN": {"on a hop in which": "an atom of Mo moves 2.79 Å", "that atom's nearest atoms' distances, Å": {"C": [1.91, 1.92, 2.47, 2.48]}, "guest's nearest atoms' distances, Å": {"C": [2.15, 2.15, 2.15, 2.15, 2.37, 2.37], "Mo": [2.73, 2.73]}, "guest's Bader charge, e": 0.51, "guest's Bader volume, Å³": 10.1, "guest's moment, μB": 0.0, "relaxation volume, Å³": -1.9, "atoms around the guest (x y z from it, Å)": "C 0.18 1.62 -1.40; C 0.18 1.62 1.40; C -1.32 -0.97 -1.40; C -1.32 -0.97 1.40; C 1.57 -0.91 1.53; C 1.57 -0.91 -1.52; Mo -1.26 2.42 0.00; Mo -2.73 -0.12 0.00; Mo 0.17 -0.10 -2.79; Mo 0.16 -0.10 2.79; Mo 1.67 2.37 0.00; Mo -1.22 -2.63 0.00; Mo 2.55 -1.52 0.01; C -2.73 1.57 -1.40; C -2.73 1.57 1.40"}, "path": {"about": "Energies here are r²SCAN's with the quicker settings, over form A, which is the lowest with the final ones. These hops can be repeated without end, and each round advances the guest by 2.52 Å along [1 -1 0] on average.", "forms": {"A": {"energy, eV": 0.0, "form": "The guest is on a site of Mo, 0.4 Å from its centre. Empty site: Mo (2.4 Å from the guest)."}, "B": {"energy, eV": 0.12, "form": "The guest is on a site of Mo, 0.15 Å from its centre. Empty site: Mo (2.9 Å from the guest)."}, "C": {"energy, eV": 1.86, "form": "The guest is on a site of Mo, 0.43 Å from its centre. Empty or shared sites: Mo (3.3 Å from the guest), Mo (3.3 Å from the guest). An atom of Mo (2.4 Å from the guest) lies off the sites, 1.97 Å from an atom of C."}}, "hops": [{"from": "B", "to": "C", "in which": "an atom of Mo moves 1.52 Å", "top, eV": 2.13}, {"from": "C", "to": "B", "in which": "an atom of Mo moves 1.52 Å", "top, eV": 2.13}, {"from": "B", "to": "B", "in which": "an atom of Mo moves 2.79 Å", "top, eV": 2.73}, {"from": "B", "to": "B", "in which": "the guest moves 2.98 Å", "top, eV": 1.94}]}, "run_times": ["r²SCAN relaxation of the perfect supercell, in our DFT code (128 atoms): 54 s on 16 vCPUs (AMD EPYC).", "r²SCAN single points at the full cutoff, on the fine mesh with a search for lower electronic states, and on the coarse mesh, in our DFT code, 7 runs (127 to 128 atoms): 693 to 5,760 s each on 16 vCPUs (AMD EPYC, Intel Xeon).", "single points in PBEsol, RPBE, optB86b-vdW, in our DFT code, 4 runs (127 to 128 atoms): 146 to 4,269 s each on 8 vCPUs (AMD EPYC, Intel Xeon).", "relaxations of a reference crystal or molecule in each functional, in our DFT code, 8 runs (1 to 8 atoms): 5 to 45 s each on 8 vCPUs (AMD EPYC).", "a search for forms and paths with the learned potential PET-OMat-S 1.0, which only proposes structures (127 atoms): 1,849 s on 8 vCPUs (AMD EPYC).", "a stretch of the search for the lowest path, which is many r²SCAN relaxations and elastic bands, in our DFT code, 2 runs (127 atoms): 147 to 3,018 s each on 16 vCPUs (AMD EPYC, Intel Xeon).", "single points in HSE06, in our DFT code (127 atoms): 53 s on one H100.", "a search for single sites' forms with the learned potential PET-OMat-S 1.0, which only proposes structures, 2 runs (127 to 128 atoms): 51 to 419 s each on 4 vCPUs (AMD EPYC).", "r²SCAN relaxations of one site, in our DFT code, 2 runs (127 to 128 atoms): 370 to 503 s each on 8 vCPUs (AMD EPYC, Intel Xeon)."]}